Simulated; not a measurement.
{"formula": "Cs4Mg3H10", "space_group": "Cmce", "property": "point defect", "of": {"defect": "Al on Mg's site", "site": ["Mg", "4a", 0, 0, 0]}, "method": {"name": "DD-RSH-CAM supercell at one k-point, with the atoms held where r²SCAN left them after a search in PBEsol, and corrected for its size", "program": "VASP 6.6.1, with our DFT code for the band gap and the permittivities, and pydefect 0.10.1 for the correction", "known_error": "Seventeen donors' levels were 0.19 eV from measured ones on average, but the six deeper than 0.1 eV were 0.4 off and the worst 1.7."}, "notes": ["Charges from +1 to −1 were calculated, in a supercell of 102 atoms whose images lie 11.9 Å apart. There, at one mean-value k-point, away from Γ, VASP relaxed eleven defect structures with PBEsol, and then, with r²SCAN, the best at each charge that the defect held. A relaxation stops, often at its first step in the second functional, once it is predicted to gain under 4 meV more in the first or 8 meV in the second, and that gain is counted. One that runs out of steps may have up to 50 meV left. The size correction (after Kumagai and Oba) uses a static permittivity of 7.1 to 9.8 by axis. Of two sites it is on the one that is lowest at a charge of +1, by 0.21 eV in PBEsol. Its other charges were started only there, and on another site its levels may differ.", "VASP then ran DD-RSH-CAM on four of the defect's structures and on the perfect cell, with the atoms held. Those are the states that were stable in r²SCAN or might become so, and the hybrid hasn't tested any other charge. The valence-band top is the perfect cell's highest level, moved by r²SCAN's step from its k-point to the true top, and the gap of 5.6 eV is DD-RSH-CAM's by our DFT code. DD-RSH-CAM's share of exact exchange falls from 100% at short range to 31% at long range, which is the inverse of the crystal's electronic permittivity, and is half way between at 0.4 Å.", "Only the nearest neighbours are listed, so longer bonds may be left out.", "The remaining notes are on the crystal's structure and ground state.", "The measured crystal that matches it was made under high pressure, and may be only metastable at normal pressure.", "The gap in r²SCAN is typically 20 to 30% too narrow, by our tests."], "caution": "Some of these results are doubtful; see the notes after them.", "structure": {"cell": {"a": 6.236, "b": 14.729, "c": 13.708}, "sites": [["Cs", "8f", 0, 0.0464, 0.3609], ["Cs", "8f", 0, 0.2459, 0.1056], ["Mg", "4a", 0, 0, 0], ["Mg", "8f", 0, 0.1168, 0.8441], ["H", "8e", 0.25, 0.3918, 0.25], ["H", "8f", 0, 0.0235, 0.1416], ["H", "8f", 0, 0.2553, 0.3535], ["H", "16g", 0.2056, 0.0945, 0.9603]], "relaxed_in": "r²SCAN", "starting_structure": "a measured one, of the deuterated compound, from the Crystallography Open Database"}, "values": {"host_band_gap_eV": 5.65, "stable_charges": [1, 0, -1], "further_charges_may_be_stable": true, "transition_levels": [{"charges": "+1/0", "above_valence_band_eV": 4.86, "below_conduction_band_eV": 0.79}, {"charges": "0/-1", "above_valence_band_eV": 5.19, "below_conduction_band_eV": 0.46}]}, "ground_state": {"method": "r²SCAN", "program": "our DFT code", "energy_above_hull_meV_per_atom": 0, "magnetic_order": "none"}, "notes_on_the_results": {"notes": ["As the Fermi level rises through the gap, the defect's charge goes from +1 to 0, then −1. (+1/0) lies 4.86 eV above the valence-band top and 0.79 eV below the conduction-band bottom. (0/−1) lies 5.19 eV above the valence-band top and 0.46 eV below the conduction-band bottom.", "Counting from the valence-band top, the study from r²SCAN's energies, in HSE06's gap of 4.3 eV, has (+1/0) at 3.57 eV. That puts (+1/0) 0.70 eV below HSE06's conduction-band bottom. That study's energy at a charge of 0 isn't plain r²SCAN's, whose self-interaction tends to spread a carrier. The trapped electron's energy is taken from its orbital, as calculated in the same structure without that carrier. Not all of that study's levels are settled.", "At a charge of +1, it has 6 H at 1.75 to 1.78 Å, where Mg had 6 H at 1.97 Å. At a charge of 0, with one unpaired electron and 63% of the atoms' spin on one Al and two Mg, it has 6 H at 1.80 Å, where Mg had 6 H at 1.97 Å. At a charge of −1, it has 6 H at 1.87 Å, where Mg had 6 H at 1.97 Å.", "With self-interaction taken out, the study in r²SCAN traps an electron 0.70 eV from the conduction-band bottom, at a charge of 0. Methods can differ by half an eV or more on such a carrier, even on one structure.", "No starting structure put a second electron into the first one's distortion, so a state with two may lie lower than any here, which would deepen its level or add one."]}, "run_times": {"this_property": ["Our DFT code, r²SCAN DFPT permittivity and Born charges with their ground state (34 atoms, 16 k-points, further k-points of its own for the field's response): 20 s on 16 vCPUs (AMD EPYC).", "Our DFT code, RPA@r²SCAN dielectric matrix at one q-point with its ground state (34 atoms, 3 k-points, 2,626 empty bands, 100 eV screening cutoff): 5.8 min on 16 vCPUs (Intel Xeon).", "Our DFT code, DD-RSH-CAM single point (34 atoms, 12 k-points): 1.8 min on 16 vCPUs (AMD EPYC).", "Our DFT code, DD-RSH-CAM's screened stand-in single point with band energies (34 atoms, 12 k-points, bands at 2 k-points): 4.5 min on 16 vCPUs (Intel Xeon).", "Our DFT code, r²SCAN single point (34 atoms, 16 k-points): 19 s on 4 vCPUs (Intel Xeon).", "Our DFT code, HSE06 single point with band energies (34 atoms, 12 k-points, bands at 2 k-points): 2.5 min on 16 vCPUs (AMD EPYC).", "Our DFT code, r²SCAN single point with band energies (34 atoms, 40 k-points, bands at 4 k-points): 7 s on 16 vCPUs (AMD EPYC).", "Our DFT code, r²SCAN DFPT Γ-point phonons, permittivity and Born charges with their ground state (34 atoms, 16 k-points, further k-points of its own for the field's response): 74 s on 16 vCPUs (AMD EPYC).", "pydefect, finite-size charge corrections, 16 runs: 2 to 4 s each on 4 vCPUs (AMD EPYC), summing to 45 s.", "Its runs, timed or not, include those on the perfect crystal, and the semilocal search for the defect's structures."]}}